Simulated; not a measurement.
{"property": "formation energy and charge levels of a defect in a 2D semiconductor or insulator", "host": "monolayer PtS₂ (1T)", "formula": "PtS2", "defect": "Al on a site of Pt", "symbol": "Al_Pt", "series": ["Atoms on a site of Pt, in monolayer PtS₂, with what is put in changing", "Monolayers with Al on the site of a cation, with the host changing"], "method": "Plane-wave PAW DFT in our DFT code, on a free-standing monolayer that repeats only in its plane, with no symmetry and no vibrations. r²SCAN+rVV10 made 51 rough relaxations in a cell of 36 sites at one k-point, from different sites, remade bonds, random moves and net spins, and from the lowest neutral shapes among 120 relaxations in a learned potential. The search had no starts from the learned potential PET-MAD. In 3,051 other cases its starts gave a neutral form over 0.1 eV (4% of a typical gap) below the other first starts' in 1.0%, and such a form of another defect in 2.4%. That test covered only neutral states. r²SCAN+rVV10 relaxed the lowest few at each charge in the main cell of 75 sites at Γ, and HSE06, which has no dispersion here, relaxed the lowest few of those, and each charge's shape at the next. r²SCAN+rVV10 also tried HSE06's lowest. rev-vdW-DF2 relaxed only r²SCAN+rVV10's lowest, or failing that HSE06's. Each of these three functionals has its own lattice, which is held. Forces were brought under 0.025 eV/Å. The charges from −2 to +2 were tried. The screened hybrid is a single point on HSE06's structure. It is r²SCAN with a share of exact exchange that follows the sheet's calculated screening, from 7% at short range to 100% at long range. Spin–orbit coupling is only in the values that name it, which are single points with any moment along the normal. Each listed charge's lowest state in the main cell was tested by our DFT code's search for lower electronic states. A charged cell is corrected to a lone defect by our own form of the dielectric-slab correction (after Komsa and others, Phys. Rev. X 4, 031044), with r²SCAN+rVV10's static polarisabilities and the far atoms' potentials.", "lab_check_and_known_error": "This kind missed its lab check for levels, sites and ionisation energies, and passed it for the type of doping. The levels were measured by tunnelling in Mo and W dichalcogenides on substrates, while these sheets are free, and are themselves uncertain by 0.1 to 0.35 eV. With spin–orbit shifts added, HSE06's one-electron levels missed 21 measured depths by 0.30 eV on average (14% of the gap, against a mark of 10%), mostly by being shallower, and ordered 87% of clearly different pairs rightly. Its charge transition levels missed 12 by 0.29 eV (15%), the screened hybrid's by 0.27 (14%), and both ordered only 55% rightly. HSE06 had the measured type of doping in 24 of 26 cases, and the site, shape or spin in 10 of 14, some of them measured on thicker crystals, and two hosts' ionisation energies missed by 3% on average. Before doubtful measurements were set aside those were 25 of 29, 10 of 15 and, for three hosts, 6%. No formation energy was checked against a measurement. In r²SCAN+rVV10, and mostly in Mo and W dichalcogenides, a cell about twice as large moved formation energies and levels by 0.02 eV on average (under 1% of the mean energy or gap), though a shallow carrier's can move by 0.2. In that functional VASP repeated 49 formation energies to 0.02 eV on average (0.7% of their mean size), and 99 levels to under 0.01 eV (0.3% of the gap). In 59 cases from across this kind, a search with three times the starts found an HSE06 state that was over 0.1 eV lower (4% of a typical gap) at 10 of 195 charges, by up to 0.85 eV, though at none in a Mo or W dichalcogenide.", "definitions": "A defect counts as named while its guests stay near their sites and no other atom leaves its own by most of a bond. Other defects of the same atoms, such as swaps, weren't searched in full. Charge transition levels are thermodynamic, between the lowest shapes and spins found at each charge, and include the weakly screened energy of charging a sheet in vacuum. Of the band gaps, only the screened hybrid's and G₀W₀'s have that energy too, so a level just beyond another method's edge (a negative depth) can be inside a free sheet's gap. The screened hybrid's depths can be a few tenths of an eV too large, as its gap is mostly wider than G₀W₀'s and lacks spin–orbit coupling. A substrate or a dielectric would narrow the gap, and make donors and acceptors shallower. A carrier spreads over the cell if its mean weight on the outer half of the atoms is over 60% of that on all. A charge that is only such a carrier isn't counted, and a method that doesn't hold a charge has no value for its levels. A defect that is positive at mid-gap acts as a donor, and one that is negative as an acceptor, while a neutral one may still be a deep trap. There two charges are given where a level lies within 0.1 eV, and a neutral defect's spread carrier counts as given up. The screening length is 2π times the in-plane polarisability. One-electron levels are Kohn–Sham eigenvalues above that method's valence band, aligned by the far atoms with no charge correction. They're among the ten bands on either side of the last filled one, less those that spread over the cell. Without spin or spin–orbit coupling each holds two electrons. HSE06's solid reservoirs have r²SCAN+rVV10's cells, which are scaled to its own minimum unless they hold layers, chains or molecules. In a limit that is rich in one of the host's elements, the monolayer sets the other's, and no further compound is considered. A method in which the monolayer is unstable against its elements has no such limits. Heights count from the bent sheet, and nearest atoms are in Å from the defect's middle, with z along the normal. Moments are Hirshfeld's. A small v is a vacancy.", "notes": ["HSE06 suits metals poorly, so its formation energies that rest on metallic Pt are less sure, though the levels don't rest on that. In HSE06, r²SCAN+rVV10 and rev-vdW-DF2 that metal has a cohesion of about 4.9, 6.1 and 5.9 eV an atom.", "Al_Pt(+1) is counted, in r²SCAN+rVV10 and the runs that start from it, with a net spin of 0 μB.", "Al_Pt(+1) has another spin within 0.05 eV in HSE06, so its spin is undecided.", "Al_Pt(+1) has its Al 0.01 Å from the site in r²SCAN+rVV10, from which rev-vdW-DF2 starts, against HSE06's 0.32.", "At the charge +2, HSE06 didn't hold a further hole at the defect.", "At the charge -2, r²SCAN+rVV10 didn't hold a further electron at the defect.", "In the screened hybrid the charge +1 is stable over less than 0.15 eV, which is within the method's error."], "host_values": {"lattice_constants_Å": {"HSE06": [3.525], "r²SCAN+rVV10": [3.524], "rev-vdW-DF2": [3.551]}, "bonds_in_HSE06_Å": {"Pt–S": [2.38]}, "band_gap_eV": {"HSE06": 2.69, "screened hybrid": 3.16, "r²SCAN+rVV10": 2.06, "rev-vdW-DF2": 1.76, "r²SCAN+rVV10 with spin–orbit coupling": 2.02, "G₀W₀ from r²SCAN, on HSE06's structure": 3.03}, "valence_band_from_the_vacuum_eV": {"HSE06": -7.02, "screened hybrid": -7.26, "r²SCAN+rVV10": -6.68, "rev-vdW-DF2": -6.56, "r²SCAN+rVV10 with spin–orbit coupling": -6.6}, "static_screening_length_in_r²SCAN+rVV10_Å": 37.1, "carriers_trapped_by_the_perfect_sheet": {"about": "In the same cells and methods, the sheet with no defect was searched for a pair of holes or of electrons that traps itself, from joined atoms and broken bonds, and in HSE06 for a single carrier, from a few distortions. A positive depth means that they are lower trapped than in the band, and a negative one that the state is metastable. No barrier to trapping was calculated, and none of this was checked against a measurement.", "states": [{"carriers": "an electron", "structure_in_HSE06": "No bond is made or broken. The largest moment is 0.37 μB, on Pt.", "transition": "(0/-1)", "below_the_conduction_band_eV": {"HSE06": -0.29, "screened hybrid": 0.0}}, {"carriers": "a hole", "structure_in_HSE06": "No bond is made or broken. The largest moment is 0.27 μB, on S.", "transition": "(+1/0)", "above_the_valence_band_eV": {"HSE06": -0.38}}]}, "formation_energy_eV_per_formula_unit": {"HSE06": -1.43, "r²SCAN+rVV10": -1.1, "rev-vdW-DF2": -0.99}}, "formation_energy_when_neutral_eV": {"from fcc Al and fcc Pt": {"HSE06": -0.57, "r²SCAN+rVV10": -0.91, "rev-vdW-DF2": -0.93}, "on the two limits": "They are lower bounds, since a guest's own compounds with the host's elements may form first, which can raise them by several eV.", "Pt-rich, with Al from fcc Al": {"HSE06": -0.57, "r²SCAN+rVV10": -0.91, "rev-vdW-DF2": -0.93}, "S-rich, with Al from fcc Al": {"HSE06": -2.01, "r²SCAN+rVV10": -2.01, "rev-vdW-DF2": -1.93}}, "charge_with_the_Fermi_level_at_mid_gap": {"HSE06": "-1", "screened hybrid": "-1", "r²SCAN+rVV10": "-1", "rev-vdW-DF2": "-1"}, "charges_stable_within_the_gap": {"HSE06": [0, -1], "screened hybrid": [1, 0, -1]}, "charge_transition_levels": [{"transition": "(+1/0)", "caution": "Some of these results are doubtful; see the notes after them.", "from_the_vacuum_eV": {"HSE06": -7.22, "screened hybrid": -7.17, "r²SCAN+rVV10": -7.04, "rev-vdW-DF2": -6.91, "r²SCAN+rVV10 with spin–orbit coupling": -6.93}, "above_the_valence_band_eV": {"HSE06": -0.2, "screened hybrid": 0.09, "r²SCAN+rVV10": -0.36, "rev-vdW-DF2": -0.35, "r²SCAN+rVV10 with spin–orbit coupling": -0.33}, "below_the_conduction_band_eV": {"HSE06": 2.89, "screened hybrid": 3.07, "r²SCAN+rVV10": 2.42, "rev-vdW-DF2": 2.11, "r²SCAN+rVV10 with spin–orbit coupling": 2.34}, "notes_on_the_results": {"caution": ["In HSE06 the perfect sheet's own level for trapped holes is deeper than this one or within 0.2 eV of it, so in this step the defect holds them little better, if at all. At the charge +1, r²SCAN+rVV10 has another shape or spin than HSE06, and rev-vdW-DF2 starts from that."]}}, {"transition": "(0/-1)", "from_the_vacuum_eV": {"HSE06": -6.27, "screened hybrid": -6.24, "r²SCAN+rVV10": -6.15, "rev-vdW-DF2": -6.07, "r²SCAN+rVV10 with spin–orbit coupling": -6.13}, "above_the_valence_band_eV": {"HSE06": 0.75, "screened hybrid": 1.02, "r²SCAN+rVV10": 0.53, "rev-vdW-DF2": 0.49, "r²SCAN+rVV10 with spin–orbit coupling": 0.47}, "below_the_conduction_band_eV": {"HSE06": 1.94, "screened hybrid": 2.14, "r²SCAN+rVV10": 1.53, "rev-vdW-DF2": 1.27, "r²SCAN+rVV10 with spin–orbit coupling": 1.55}}], "agreement_of_the_methods": "HSE06, r²SCAN+rVV10 and rev-vdW-DF2 agree on the sign of the formation energy from the elements, and span 0.36 eV, or 39% of the largest. HSE06, screened hybrid, r²SCAN+rVV10 and rev-vdW-DF2 agree on its charge at mid-gap. From the vacuum, the 4 functionals' (+1/0) levels span 0.31 eV, or 12% of HSE06's gap. From the vacuum, the 4 functionals' (0/-1) levels span 0.20 eV, or 7% of HSE06's gap.", "states": [{"charge": 1, "method": "HSE06", "net_spin_μB": 2, "structure": "One Al lies 0.16 Å along the normal and 0.28 Å sideways from a site of Pt, with 6 S at 2.32 (×3), 2.45 and 2.55 (×2) Å.", "largest_moments_μB": ["S 0.47", "S 0.46", "S 0.37", "S 0.07", "S 0.07"], "Bader_charges_e": ["Al +2.31"], "one_electron_levels_in_the_gap_eV": {"HSE06": ["2.65: up, empty, 60% on S, 39% on Pt", "0.48: down, empty, 81% on S, 16% on Pt", "0.74: down, empty, 87% on S, 10% on Pt"], "r²SCAN+rVV10 with spin–orbit coupling": ["0.06 (×2): empty"]}, "charge_correction_eV": 0.8, "nearest_atoms": ["Al 0.00 0.00 -0.19", "S -1.96 1.13 -1.12", "S 1.58 -0.91 1.25", "S 1.61 1.20 -1.34", "S -0.23 -1.99 -1.35", "S -1.98 -0.89 1.15", "S -0.22 2.16 1.15", "Pt 1.53 -2.92 -0.04", "Pt 3.30 0.14 -0.03", "Pt 1.52 3.19 -0.01", "Pt -2.00 -2.91 -0.01", "Pt -2.00 3.20 0.05", "Pt -3.77 0.13 0.05"], "next_states_found": [{"higher_by_eV": {"HSE06": 0.05}, "net_spin_μB": 0, "structure": "One Al lies 0.19 Å along the normal and 0.27 Å sideways from a site of Pt, with 6 S at 2.32 (×3), 2.42 and 2.56 (×2) Å. Its moments are opposed (a broken-symmetry state), so this isn't a true gap between multiplets."}, {"higher_by_eV": {"HSE06": 0.31}, "net_spin_μB": 0, "structure": "One Al lies on a site of Pt, with 6 S at 2.39 (×2), 2.43 (×2), 2.47 and 2.52 Å."}]}, {"charge": 0, "method": "HSE06", "net_spin_μB": 1, "structure": "One Al lies 0.21 Å sideways from a site of Pt, with 6 S at 2.34 (×2), 2.41 (×2) and 2.48 (×2) Å.", "largest_moments_μB": ["S 0.36", "S 0.34"], "Bader_charges_e": ["Al +2.33"], "one_electron_levels_in_the_gap_eV": {"HSE06": ["0.01: down, filled, 82% on S, 16% on Pt", "0.76: down, empty, 85% on S, 12% on Pt"], "r²SCAN+rVV10 with spin–orbit coupling": ["0.02 (×2): filled", "0.15: empty"]}, "nearest_atoms": ["Al 0.00 0.00 0.00", "S -1.97 -0.99 1.14", "S -1.97 0.98 -1.15", "S 1.63 1.04 -1.30", "S 1.63 -1.05 1.30", "S -0.17 -2.05 -1.26", "S -0.17 2.05 1.26", "Pt 3.33 0.00 0.00", "Pt 1.57 3.04 -0.01", "Pt 1.57 -3.05 0.01", "Pt -1.96 3.01 0.02", "Pt -1.96 -3.02 -0.02", "Pt -3.78 -0.01 0.00"]}, {"charge": -1, "method": "HSE06", "net_spin_μB": 0, "structure": "One Al lies on a site of Pt, with 6 S at 2.42 Å.", "Bader_charges_e": ["Al +2.33"], "one_electron_levels_in_the_gap_eV": {"HSE06": ["0.02: filled, 86% on S, 11% on Pt", "0.07 (×4): filled, 82% on S, 16% on Pt"], "r²SCAN+rVV10 with spin–orbit coupling": ["0.01 (×2): filled", "0.07 (×6): filled", "0.16 (×2): filled"]}, "charge_correction_eV": 0.83, "nearest_atoms": ["Al 0.00 0.00 0.00", "S 0.00 2.07 1.26", "S 0.00 -2.07 -1.26", "S -1.79 1.03 -1.26", "S 1.79 1.03 -1.26", "S 1.79 -1.03 1.26", "S -1.79 -1.03 1.26", "Pt -1.75 3.04 0.00", "Pt 1.75 -3.04 0.00", "Pt 3.51 0.00 0.00", "Pt 1.75 3.04 0.00", "Pt -1.75 -3.04 0.00", "Pt -3.51 0.00 0.00"]}], "run_times": ["r²SCAN+rVV10 single point in our DFT code (36 atoms): 13 s on 4 vCPUs (AMD EPYC).", "r²SCAN+rVV10 rough relaxations of the search, up to eight in turn, in our DFT code, 13 runs (36 atoms): 22 to 682 s each on 4 vCPUs (AMD EPYC 9755).", "relaxations with a learned potential, and not DFT (36 atoms): 2 s on one shared H100.", "r²SCAN+rVV10 single point in our DFT code, 5 runs (75 atoms): 23 to 92 s each on 16 vCPUs (AMD EPYC, AMD EPYC 9755).", "r²SCAN+rVV10 relaxation in our DFT code, 8 runs (75 atoms): 52 to 389 s each on 16 vCPUs (AMD EPYC 9755, Intel Xeon 6975P-C).", "HSE06 single point in our DFT code (75 atoms): 12 s on one H200.", "HSE06 relaxation in our DFT code, 10 runs (75 atoms): 11 to 26 s each on one H100.", "HSE06 search for a lower electronic state in our DFT code, 3 runs (75 atoms): 22 to 37 s each on one H100.", "r²SCAN+rVV10 search for a lower electronic state in our DFT code, 3 runs (75 atoms): 175 to 978 s each on 16 vCPUs (AMD EPYC 9755).", "screened hybrid single point in our DFT code (75 atoms): 20 s on one H200.", "screened hybrid single point with a search for a lower electronic state in our DFT code, 3 runs (75 atoms): 29 to 72 s each on one H100.", "rev-vdW-DF2 single point in our DFT code (75 atoms): 12 s on 16 vCPUs (AMD EPYC).", "rev-vdW-DF2 relaxation with a search for a lower electronic state in our DFT code, 3 runs (75 atoms): 49 to 169 s each on 16 vCPUs (AMD EPYC 9755).", "r²SCAN+rVV10 spin–orbit single point in our DFT code (75 atoms): 12 s on one H200.", "r²SCAN+rVV10 spin–orbit single point with a search for a lower electronic state in our DFT code, 3 runs (75 atoms): 14 to 22 s each on one H100."]}